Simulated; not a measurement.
{"formula": "ScNbZn4", "space_group": "F-43m", "property": "magnetic ground state among collinear orders", "method": {"name": "r²SCAN", "program": "dft", "known_error": "On metals with no moment on V to Ni or in an f shell in our tests, it told rightly whether a magnet has a net moment or is an antiferromagnet in 4 of 7, gave moments to 7 of 18 that have no magnetic order, and made weak magnets' moments several times too large. Its competing phases and elements may have used any of our builds. Put on one zero, their energies agreed within 0.13 meV per atom in nine of ten, but about one magnetic run in fifty ended in another state."}, "notes": ["The moments are spins alone, and a site's is that within a sphere whose radius is about 0.4 of its atom's shortest bond.", "The polarisation is averaged over about 0.1 eV.", "r²SCAN can give a metal moments that are too large, or that the real one lacks, and can choose the wrong order."], "caution": "Some of these results are doubtful; see the notes after them.", "structure": {"cell": {"a": 7.234}, "sites": [["Sc", "4a", 0, 0, 0], ["Nb", "4c", 0.25, 0.25, 0.25], ["Zn", "16e", 0.6243, 0.6243, 0.6243]], "relaxed_in": "r²SCAN", "starting_structure": "a calculated one from the Alexandria database"}, "values": {"magnetic_order": "ferromagnetic", "kind_of_order_is_decided_in_this_method": true, "net_moment_μB_per_formula_unit": 2.7, "magnetisation_T": 0.33, "site_moments_μB": {"Sc": 0.42, "Nb": 1.43}, "spin_polarisation_at_fermi_level_percent": 9, "list_of_orders": [{"order": "parallel spins", "energy_meV_per_magnetic_atom": 0}, {"order": "spins opposed in 1/4 of the Nb–Nb pairs at 5.12 Å and half at 7.23 Å", "energy_meV_per_magnetic_atom": 45}, {"order": "spins opposed in half of the Nb–Nb pairs at 5.12 Å and all at 7.23 Å", "energy_meV_per_magnetic_atom": 91}, {"order": "spins opposed in 2/3 of the Nb–Nb pairs at 5.12 Å and 1/3 at 7.23 Å", "energy_meV_per_magnetic_atom": 136}]}, "ground_state": {"method": "r²SCAN", "program": "dft", "energy_above_hull_meV_per_atom": 56}, "notes_on_the_results": {"notes": ["By their coarse meshes of k-points, the list's energies can be several meV off.", "This is the lowest state found from seven collinear starts. The list's distances and energies, per Nb, are from rougher runs with fewer k-points, on the structure relaxed from parallel spins. With the two compared states relaxed and with the full k-points, the best other state of short period (spins opposed in half of the pairs at 5.12 Å and all at 7.23 Å) lies 83 meV per Nb higher. An order that turns over less often, as with two layers up and two down, or unevenly, as with one spin in four, lies closer to parallel spins, at +39 meV per Nb with the full k-points, but isn't counted as the best other state. The list leaves out further states, from +142 up."]}}